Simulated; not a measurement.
{"series": "the passivants of one O vacancy (at O42, a vacancy of O) in a stack of amorphous La₂O₃ on amorphous SiO₂, by the passivant", "what_changes": "the passivant", "about": "These values are gathered from the members' own records, and the series may have further members that aren't given here. A pair of members is compared in the methods that have both. The methods disagree on it if two put it in opposite orders, each by more than any stated margin, and it's otherwise too close to tell if one is within that margin. Signs are counted likewise. A percentage is null where the mean size is within the margin. Agreement between methods doesn't show that they're right.", "quantities": [{"quantity": "the binding energy against the free atoms or radicals, in eV, with the Fermi level at mid-gap in amorphous La₂O₃", "methods_and_checks": ["Plane-wave PAW DFT, with waves that fade out about a cutoff of 510 eV and end at 561, the one k-point (¼, ¼, ¼) and 0.01 eV of Gaussian smearing. The meta-GGA r²SCAN and the screened hybrid HSE06 each relaxed all the atoms, at a fixed lattice. The learned potential PET-MAD proposed the forms. Each defect is in its lowest held charge, and a group such as OH is whole unless a note says otherwise. A layer's band edges are calculated apart, in the same functional on a k-mesh, and lined up by the potential at its inner atoms. They are the bulk material's, and lack a thin layer's confinement, though a monolayer's are those of the lone sheet. A crystal's have r²SCAN's shift from spin–orbit coupling, which nothing else has, and a glass's lie in the tails of its bands. Against 10 measured activation energies of H₂'s reaction with dangling bonds and of the H's loss, with zero-point terms, HSE06 was 0.35 eV off on average (16% of their size). That missed our marks, but beat predicting no change between like cases. The others' mean misses were: HISS 0.36 eV (17%), r²SCAN 0.39 eV (18%). At the Si and Ge of a channel, its barriers counted from H₂ in the gas were on average 0.33 eV too low (21%), and its energies to free an H atom 0.48 eV too high (18%). Some of the measured barriers count from H₂ dissolved in the oxide, which could move that first error by 0.1 eV (6%) either way. Those are all in Si, SiGe, SiC or SiO₂, and no other material's, passivant's or step's energy was checked. r²SCAN's anharmonic X–H stretches were on average 2.6% from 12 measured ones, some of them on free surfaces. That failed our check, as it did no better between like cases than predicting no change. Against 10 measured levels of dangling bonds at Si and SiC under SiO₂, HSE06 was 0.58 eV off on average (28% of the gap). That failed our check, as it did no better between like cases than predicting no change. On Si its +1/0 levels were on average 0.31 eV too low (28%), and its 0/−1 levels 0.13 eV too high (12%). On SiC those of a C adatom over a second-layer C, which may not be the measured centre, were 2.01 eV too high (62%). Against 46 measured levels of main-group defects in bulk crystals, placed in the middle of such stacks' channels, HSE06 gave a value for 43, and was 0.13 eV off on average (7% of the gap). That missed our marks, but beat predicting no change between like cases. Against 24 measured levels of transition metals placed likewise, HSE06 was 0.18 eV off on average (13% of the gap). That passed our check. Against 9 measured levels in insulators, which are less surely assigned, HSE06 gave a value for 7, and was 0.54 eV off on average (8% of the insulator's calculated gap), mostly too low. That missed our marks, but beat predicting no change between like cases. Against 36 measured valence offsets at insulators, HSE06 was 0.73 eV off on average (36% of their size), mostly too low. That missed our marks, but beat predicting no change between like cases. HSE06's isotropic hyperfine couplings were a median of 22% from 9 measured ones. That missed our marks, but beat predicting no change between like cases."], "members": [{"member": "F", "note": "At mid-gap HSE06 has the charge +2 when bare, and +1 with the passivant. Bare: In HSE06's charge +2 the atoms that have moved or rebonded reach nearly or right across the cell, so that form may need its own periodic images. Bare: In charge +2 and +1 the atoms ended in different forms in HSE06 and r²SCAN, so part of their difference is one of structure. With the passivant: In HSE06 these atoms have left their sites in the clean stack, by up to 2.0 Å: in charge −1, F196. The energies and levels of such a charge include that rearrangement.", "HSE06": 6.57, "HISS": 6.69, "r²SCAN": 6.81}, {"member": "H", "note": "At mid-gap HSE06 has the charge +2 when bare, and +1 with the passivant. Bare: In HSE06's charge +2 the atoms that have moved or rebonded reach nearly or right across the cell, so that form may need its own periodic images. In HSE06's charge +3 the passivant has left the vacancy's neighbours, and bonds only to O151. That charge's energies and levels are those of the open vacancy with the passivant beside it. Bare: In charge +2 and +1 the atoms ended in different forms in HSE06 and r²SCAN, so part of their difference is one of structure. With the passivant: In HSE06 these atoms have left their sites in the clean stack, by up to 1.9 Å: in charge −1, H196, O78, O81, O126 and O181. The energies and levels of such a charge include that rearrangement. With the passivant: In HSE06's charge +3 and −1 the stack has rebonded well beyond the defect, and an atom over 5 Å away has moved by over 1 Å. Its energy and levels include that rearrangement. With the passivant: In HSE06 the far atoms' potential fits the model of charge +3 poorly, so its correction is less sure.", "HSE06": 3.62, "HISS": 3.63, "r²SCAN": 3.73}], "agreement": {"margin": 0.05, "all methods": {"on_each_member's_sign": {"agree": 2, "disagree": 0}, "on_each_pair's_order": {"agree": 1, "disagree": 0}}, "HISS against HSE06": {"on_each_member's_sign": {"agree": 2, "disagree": 0}, "on_each_pair's_order": {"agree": 1, "disagree": 0}, "mean_difference": 0.065, "mean_absolute_difference_as_percent_of_the_mean_size": 1.3, "mean_absolute_difference_in_changes_between_members_as_percent_of_their_mean_size": 3.7}, "r²SCAN against HSE06": {"on_each_member's_sign": {"agree": 2, "disagree": 0}, "on_each_pair's_order": {"agree": 1, "disagree": 0}, "mean_difference": 0.175, "mean_absolute_difference_as_percent_of_the_mean_size": 3.4, "mean_absolute_difference_in_changes_between_members_as_percent_of_their_mean_size": 4.4}}}, {"quantity": "the energy that passivation takes up, in eV, with atoms exchanged with their elements and the Fermi level at mid-gap in amorphous La₂O₃", "methods_and_checks": ["Plane-wave PAW DFT, with waves that fade out about a cutoff of 510 eV and end at 561, the one k-point (¼, ¼, ¼) and 0.01 eV of Gaussian smearing. The meta-GGA r²SCAN and the screened hybrid HSE06 each relaxed all the atoms, at a fixed lattice. The learned potential PET-MAD proposed the forms. Each defect is in its lowest held charge, and a group such as OH is whole unless a note says otherwise. A layer's band edges are calculated apart, in the same functional on a k-mesh, and lined up by the potential at its inner atoms. They are the bulk material's, and lack a thin layer's confinement, though a monolayer's are those of the lone sheet. A crystal's have r²SCAN's shift from spin–orbit coupling, which nothing else has, and a glass's lie in the tails of its bands. Against 10 measured activation energies of H₂'s reaction with dangling bonds and of the H's loss, with zero-point terms, HSE06 was 0.35 eV off on average (16% of their size). That missed our marks, but beat predicting no change between like cases. The others' mean misses were: HISS 0.36 eV (17%), r²SCAN 0.39 eV (18%). At the Si and Ge of a channel, its barriers counted from H₂ in the gas were on average 0.33 eV too low (21%), and its energies to free an H atom 0.48 eV too high (18%). Some of the measured barriers count from H₂ dissolved in the oxide, which could move that first error by 0.1 eV (6%) either way. Those are all in Si, SiGe, SiC or SiO₂, and no other material's, passivant's or step's energy was checked. r²SCAN's anharmonic X–H stretches were on average 2.6% from 12 measured ones, some of them on free surfaces. That failed our check, as it did no better between like cases than predicting no change. Against 10 measured levels of dangling bonds at Si and SiC under SiO₂, HSE06 was 0.58 eV off on average (28% of the gap). That failed our check, as it did no better between like cases than predicting no change. On Si its +1/0 levels were on average 0.31 eV too low (28%), and its 0/−1 levels 0.13 eV too high (12%). On SiC those of a C adatom over a second-layer C, which may not be the measured centre, were 2.01 eV too high (62%). Against 46 measured levels of main-group defects in bulk crystals, placed in the middle of such stacks' channels, HSE06 gave a value for 43, and was 0.13 eV off on average (7% of the gap). That missed our marks, but beat predicting no change between like cases. Against 24 measured levels of transition metals placed likewise, HSE06 was 0.18 eV off on average (13% of the gap). That passed our check. Against 9 measured levels in insulators, which are less surely assigned, HSE06 gave a value for 7, and was 0.54 eV off on average (8% of the insulator's calculated gap), mostly too low. That missed our marks, but beat predicting no change between like cases. Against 36 measured valence offsets at insulators, HSE06 was 0.73 eV off on average (36% of their size), mostly too low. That missed our marks, but beat predicting no change between like cases. HSE06's isotropic hyperfine couplings were a median of 22% from 9 measured ones. That missed our marks, but beat predicting no change between like cases."], "members": [{"member": "F", "note": "At mid-gap HSE06 has the charge +2 when bare, and +1 with the passivant. Bare: In HSE06's charge +2 the atoms that have moved or rebonded reach nearly or right across the cell, so that form may need its own periodic images. Bare: In charge +2 and +1 the atoms ended in different forms in HSE06 and r²SCAN, so part of their difference is one of structure. With the passivant: In HSE06 these atoms have left their sites in the clean stack, by up to 2.0 Å: in charge −1, F196. The energies and levels of such a charge include that rearrangement.", "HSE06": -5.79, "HISS": -6.04, "r²SCAN": -5.95}, {"member": "H", "note": "At mid-gap HSE06 has the charge +2 when bare, and +1 with the passivant. Bare: In HSE06's charge +2 the atoms that have moved or rebonded reach nearly or right across the cell, so that form may need its own periodic images. In HSE06's charge +3 the passivant has left the vacancy's neighbours, and bonds only to O151. That charge's energies and levels are those of the open vacancy with the passivant beside it. Bare: In charge +2 and +1 the atoms ended in different forms in HSE06 and r²SCAN, so part of their difference is one of structure. With the passivant: In HSE06 these atoms have left their sites in the clean stack, by up to 1.9 Å: in charge −1, H196, O78, O81, O126 and O181. The energies and levels of such a charge include that rearrangement. With the passivant: In HSE06's charge +3 and −1 the stack has rebonded well beyond the defect, and an atom over 5 Å away has moved by over 1 Å. Its energy and levels include that rearrangement. With the passivant: In HSE06 the far atoms' potential fits the model of charge +3 poorly, so its correction is less sure.", "HSE06": -1.36, "HISS": -1.37, "r²SCAN": -1.4}], "agreement": {"margin": 0.05, "all methods": {"on_each_member's_sign": {"agree": 2, "disagree": 0}, "on_each_pair's_order": {"agree": 1, "disagree": 0}}, "HISS against HSE06": {"on_each_member's_sign": {"agree": 2, "disagree": 0}, "on_each_pair's_order": {"agree": 1, "disagree": 0}, "mean_difference": -0.13, "mean_absolute_difference_as_percent_of_the_mean_size": 3.6, "mean_absolute_difference_in_changes_between_members_as_percent_of_their_mean_size": 5.4}, "r²SCAN against HSE06": {"on_each_member's_sign": {"agree": 2, "disagree": 0}, "on_each_pair's_order": {"agree": 1, "disagree": 0}, "mean_difference": -0.1, "mean_absolute_difference_as_percent_of_the_mean_size": 2.8, "mean_absolute_difference_in_changes_between_members_as_percent_of_their_mean_size": 2.7}}}, {"quantity": "the level +1/0 with the passivant, in eV over the valence edge of amorphous La₂O₃", "methods_and_checks": ["Plane-wave PAW DFT, with waves that fade out about a cutoff of 510 eV and end at 561, the one k-point (¼, ¼, ¼) and 0.01 eV of Gaussian smearing. The meta-GGA r²SCAN and the screened hybrid HSE06 each relaxed all the atoms, at a fixed lattice. The learned potential PET-MAD proposed the forms. Each defect is in its lowest held charge, and a group such as OH is whole unless a note says otherwise. A layer's band edges are calculated apart, in the same functional on a k-mesh, and lined up by the potential at its inner atoms. They are the bulk material's, and lack a thin layer's confinement, though a monolayer's are those of the lone sheet. A crystal's have r²SCAN's shift from spin–orbit coupling, which nothing else has, and a glass's lie in the tails of its bands. Against 10 measured activation energies of H₂'s reaction with dangling bonds and of the H's loss, with zero-point terms, HSE06 was 0.35 eV off on average (16% of their size). That missed our marks, but beat predicting no change between like cases. The others' mean misses were: HISS 0.36 eV (17%), r²SCAN 0.39 eV (18%). At the Si and Ge of a channel, its barriers counted from H₂ in the gas were on average 0.33 eV too low (21%), and its energies to free an H atom 0.48 eV too high (18%). Some of the measured barriers count from H₂ dissolved in the oxide, which could move that first error by 0.1 eV (6%) either way. Those are all in Si, SiGe, SiC or SiO₂, and no other material's, passivant's or step's energy was checked. r²SCAN's anharmonic X–H stretches were on average 2.6% from 12 measured ones, some of them on free surfaces. That failed our check, as it did no better between like cases than predicting no change. Against 10 measured levels of dangling bonds at Si and SiC under SiO₂, HSE06 was 0.58 eV off on average (28% of the gap). That failed our check, as it did no better between like cases than predicting no change. On Si its +1/0 levels were on average 0.31 eV too low (28%), and its 0/−1 levels 0.13 eV too high (12%). On SiC those of a C adatom over a second-layer C, which may not be the measured centre, were 2.01 eV too high (62%). Against 46 measured levels of main-group defects in bulk crystals, placed in the middle of such stacks' channels, HSE06 gave a value for 43, and was 0.13 eV off on average (7% of the gap). That missed our marks, but beat predicting no change between like cases. Against 24 measured levels of transition metals placed likewise, HSE06 was 0.18 eV off on average (13% of the gap). That passed our check. Against 9 measured levels in insulators, which are less surely assigned, HSE06 gave a value for 7, and was 0.54 eV off on average (8% of the insulator's calculated gap), mostly too low. That missed our marks, but beat predicting no change between like cases. Against 36 measured valence offsets at insulators, HSE06 was 0.73 eV off on average (36% of their size), mostly too low. That missed our marks, but beat predicting no change between like cases. HSE06's isotropic hyperfine couplings were a median of 22% from 9 measured ones. That missed our marks, but beat predicting no change between like cases."], "members": [{"member": "F", "note": "In HSE06 these two charges are never the lowest together. Bare: In charge +2 and +1 the atoms ended in different forms in HSE06 and r²SCAN, so part of their difference is one of structure. With the passivant: In HSE06 these atoms have left their sites in the clean stack, by up to 2.0 Å: in charge −1, F196. The energies and levels of such a charge include that rearrangement.", "HSE06": 4.56, "HISS": 5.1, "TASK": 4.07, "r²SCAN": 3.73}, {"member": "H", "note": "In HSE06 these two charges are never the lowest together. In HSE06's charge +3 the passivant has left the vacancy's neighbours, and bonds only to O151. That charge's energies and levels are those of the open vacancy with the passivant beside it. Bare: In charge +2 and +1 the atoms ended in different forms in HSE06 and r²SCAN, so part of their difference is one of structure. With the passivant: In HSE06 these atoms have left their sites in the clean stack, by up to 1.9 Å: in charge −1, H196, O78, O81, O126 and O181. The energies and levels of such a charge include that rearrangement. With the passivant: In HSE06's charge +3 and −1 the stack has rebonded well beyond the defect, and an atom over 5 Å away has moved by over 1 Å. Its energy and levels include that rearrangement. With the passivant: In HSE06 the far atoms' potential fits the model of charge +3 poorly, so its correction is less sure.", "HSE06": 4.45, "HISS": 4.98, "TASK": 4.24, "r²SCAN": 3.67}], "agreement": {"margin": 0.05, "HISS against HSE06": {"on_each_member's_sign": {"agree": 2, "disagree": 0}, "on_each_pair's_order": {"agree": 1, "disagree": 0}, "mean_difference": 0.535, "mean_absolute_difference_as_percent_of_the_mean_size": 11.9, "mean_absolute_difference_in_changes_between_members_as_percent_of_their_mean_size": 9.1}, "TASK against HSE06": {"on_each_member's_sign": {"agree": 2, "disagree": 0}, "on_each_pair's_order": {"agree": 0, "disagree": 1}, "mean_difference": -0.35, "mean_absolute_difference_as_percent_of_the_mean_size": 7.8, "mean_absolute_difference_in_changes_between_members_as_percent_of_their_mean_size": 254.5}, "r²SCAN against HSE06": {"on_each_member's_sign": {"agree": 2, "disagree": 0}, "on_each_pair's_order": {"agree": 1, "disagree": 0}, "mean_difference": -0.805, "mean_absolute_difference_as_percent_of_the_mean_size": 17.9, "mean_absolute_difference_in_changes_between_members_as_percent_of_their_mean_size": 45.5}}}, {"quantity": "the level +1/−1 with the passivant, in eV over the valence edge of amorphous La₂O₃", "methods_and_checks": ["Plane-wave PAW DFT, with waves that fade out about a cutoff of 510 eV and end at 561, the one k-point (¼, ¼, ¼) and 0.01 eV of Gaussian smearing. The meta-GGA r²SCAN and the screened hybrid HSE06 each relaxed all the atoms, at a fixed lattice. The learned potential PET-MAD proposed the forms. Each defect is in its lowest held charge, and a group such as OH is whole unless a note says otherwise. A layer's band edges are calculated apart, in the same functional on a k-mesh, and lined up by the potential at its inner atoms. They are the bulk material's, and lack a thin layer's confinement, though a monolayer's are those of the lone sheet. A crystal's have r²SCAN's shift from spin–orbit coupling, which nothing else has, and a glass's lie in the tails of its bands. Against 10 measured activation energies of H₂'s reaction with dangling bonds and of the H's loss, with zero-point terms, HSE06 was 0.35 eV off on average (16% of their size). That missed our marks, but beat predicting no change between like cases. The others' mean misses were: HISS 0.36 eV (17%), r²SCAN 0.39 eV (18%). At the Si and Ge of a channel, its barriers counted from H₂ in the gas were on average 0.33 eV too low (21%), and its energies to free an H atom 0.48 eV too high (18%). Some of the measured barriers count from H₂ dissolved in the oxide, which could move that first error by 0.1 eV (6%) either way. Those are all in Si, SiGe, SiC or SiO₂, and no other material's, passivant's or step's energy was checked. r²SCAN's anharmonic X–H stretches were on average 2.6% from 12 measured ones, some of them on free surfaces. That failed our check, as it did no better between like cases than predicting no change. Against 10 measured levels of dangling bonds at Si and SiC under SiO₂, HSE06 was 0.58 eV off on average (28% of the gap). That failed our check, as it did no better between like cases than predicting no change. On Si its +1/0 levels were on average 0.31 eV too low (28%), and its 0/−1 levels 0.13 eV too high (12%). On SiC those of a C adatom over a second-layer C, which may not be the measured centre, were 2.01 eV too high (62%). Against 46 measured levels of main-group defects in bulk crystals, placed in the middle of such stacks' channels, HSE06 gave a value for 43, and was 0.13 eV off on average (7% of the gap). That missed our marks, but beat predicting no change between like cases. Against 24 measured levels of transition metals placed likewise, HSE06 was 0.18 eV off on average (13% of the gap). That passed our check. Against 9 measured levels in insulators, which are less surely assigned, HSE06 gave a value for 7, and was 0.54 eV off on average (8% of the insulator's calculated gap), mostly too low. That missed our marks, but beat predicting no change between like cases. Against 36 measured valence offsets at insulators, HSE06 was 0.73 eV off on average (36% of their size), mostly too low. That missed our marks, but beat predicting no change between like cases. HSE06's isotropic hyperfine couplings were a median of 22% from 9 measured ones. That missed our marks, but beat predicting no change between like cases."], "members": [{"member": "F", "note": "Bare: In charge +2 and +1 the atoms ended in different forms in HSE06 and r²SCAN, so part of their difference is one of structure. With the passivant: In HSE06 these atoms have left their sites in the clean stack, by up to 2.0 Å: in charge −1, F196. The energies and levels of such a charge include that rearrangement.", "HSE06": 3.72, "HISS": 4.28, "TASK": 3.36, "r²SCAN": 2.96}, {"member": "H", "note": "In HSE06's charge +3 the passivant has left the vacancy's neighbours, and bonds only to O151. That charge's energies and levels are those of the open vacancy with the passivant beside it. Bare: In charge +2 and +1 the atoms ended in different forms in HSE06 and r²SCAN, so part of their difference is one of structure. With the passivant: In HSE06 these atoms have left their sites in the clean stack, by up to 1.9 Å: in charge −1, H196, O78, O81, O126 and O181. The energies and levels of such a charge include that rearrangement. With the passivant: In HSE06's charge +3 and −1 the stack has rebonded well beyond the defect, and an atom over 5 Å away has moved by over 1 Å. Its energy and levels include that rearrangement. With the passivant: In HSE06 the far atoms' potential fits the model of charge +3 poorly, so its correction is less sure.", "HSE06": 3.97, "HISS": 4.52, "TASK": 3.9, "r²SCAN": 3.25}], "agreement": {"margin": 0.05, "HISS against HSE06": {"on_each_member's_sign": {"agree": 2, "disagree": 0}, "on_each_pair's_order": {"agree": 1, "disagree": 0}, "mean_difference": 0.555, "mean_absolute_difference_as_percent_of_the_mean_size": 14.4, "mean_absolute_difference_in_changes_between_members_as_percent_of_their_mean_size": 4.0}, "TASK against HSE06": {"on_each_member's_sign": {"agree": 2, "disagree": 0}, "on_each_pair's_order": {"agree": 1, "disagree": 0}, "mean_difference": -0.215, "mean_absolute_difference_as_percent_of_the_mean_size": 5.6, "mean_absolute_difference_in_changes_between_members_as_percent_of_their_mean_size": 116.0}, "r²SCAN against HSE06": {"on_each_member's_sign": {"agree": 2, "disagree": 0}, "on_each_pair's_order": {"agree": 1, "disagree": 0}, "mean_difference": -0.74, "mean_absolute_difference_as_percent_of_the_mean_size": 19.2, "mean_absolute_difference_in_changes_between_members_as_percent_of_their_mean_size": 16.0}}}, {"quantity": "the level 0/−1 with the passivant, in eV over the valence edge of amorphous La₂O₃", "methods_and_checks": ["Plane-wave PAW DFT, with waves that fade out about a cutoff of 510 eV and end at 561, the one k-point (¼, ¼, ¼) and 0.01 eV of Gaussian smearing. The meta-GGA r²SCAN and the screened hybrid HSE06 each relaxed all the atoms, at a fixed lattice. The learned potential PET-MAD proposed the forms. Each defect is in its lowest held charge, and a group such as OH is whole unless a note says otherwise. A layer's band edges are calculated apart, in the same functional on a k-mesh, and lined up by the potential at its inner atoms. They are the bulk material's, and lack a thin layer's confinement, though a monolayer's are those of the lone sheet. A crystal's have r²SCAN's shift from spin–orbit coupling, which nothing else has, and a glass's lie in the tails of its bands. Against 10 measured activation energies of H₂'s reaction with dangling bonds and of the H's loss, with zero-point terms, HSE06 was 0.35 eV off on average (16% of their size). That missed our marks, but beat predicting no change between like cases. The others' mean misses were: HISS 0.36 eV (17%), r²SCAN 0.39 eV (18%). At the Si and Ge of a channel, its barriers counted from H₂ in the gas were on average 0.33 eV too low (21%), and its energies to free an H atom 0.48 eV too high (18%). Some of the measured barriers count from H₂ dissolved in the oxide, which could move that first error by 0.1 eV (6%) either way. Those are all in Si, SiGe, SiC or SiO₂, and no other material's, passivant's or step's energy was checked. r²SCAN's anharmonic X–H stretches were on average 2.6% from 12 measured ones, some of them on free surfaces. That failed our check, as it did no better between like cases than predicting no change. Against 10 measured levels of dangling bonds at Si and SiC under SiO₂, HSE06 was 0.58 eV off on average (28% of the gap). That failed our check, as it did no better between like cases than predicting no change. On Si its +1/0 levels were on average 0.31 eV too low (28%), and its 0/−1 levels 0.13 eV too high (12%). On SiC those of a C adatom over a second-layer C, which may not be the measured centre, were 2.01 eV too high (62%). Against 46 measured levels of main-group defects in bulk crystals, placed in the middle of such stacks' channels, HSE06 gave a value for 43, and was 0.13 eV off on average (7% of the gap). That missed our marks, but beat predicting no change between like cases. Against 24 measured levels of transition metals placed likewise, HSE06 was 0.18 eV off on average (13% of the gap). That passed our check. Against 9 measured levels in insulators, which are less surely assigned, HSE06 gave a value for 7, and was 0.54 eV off on average (8% of the insulator's calculated gap), mostly too low. That missed our marks, but beat predicting no change between like cases. Against 36 measured valence offsets at insulators, HSE06 was 0.73 eV off on average (36% of their size), mostly too low. That missed our marks, but beat predicting no change between like cases. HSE06's isotropic hyperfine couplings were a median of 22% from 9 measured ones. That missed our marks, but beat predicting no change between like cases."], "members": [{"member": "F", "note": "In HSE06 these two charges are never the lowest together. Bare: In charge +2 and +1 the atoms ended in different forms in HSE06 and r²SCAN, so part of their difference is one of structure. With the passivant: In HSE06 these atoms have left their sites in the clean stack, by up to 2.0 Å: in charge −1, F196. The energies and levels of such a charge include that rearrangement.", "HSE06": 2.87, "HISS": 3.47, "TASK": 2.64, "r²SCAN": 2.19}, {"member": "H", "note": "In HSE06 these two charges are never the lowest together. In HSE06's charge +3 the passivant has left the vacancy's neighbours, and bonds only to O151. That charge's energies and levels are those of the open vacancy with the passivant beside it. Bare: In charge +2 and +1 the atoms ended in different forms in HSE06 and r²SCAN, so part of their difference is one of structure. With the passivant: In HSE06 these atoms have left their sites in the clean stack, by up to 1.9 Å: in charge −1, H196, O78, O81, O126 and O181. The energies and levels of such a charge include that rearrangement. With the passivant: In HSE06's charge +3 and −1 the stack has rebonded well beyond the defect, and an atom over 5 Å away has moved by over 1 Å. Its energy and levels include that rearrangement. With the passivant: In HSE06 the far atoms' potential fits the model of charge +3 poorly, so its correction is less sure.", "HSE06": 3.49, "HISS": 4.07, "TASK": 3.55, "r²SCAN": 2.83}], "agreement": {"margin": 0.05, "HISS against HSE06": {"on_each_member's_sign": {"agree": 2, "disagree": 0}, "on_each_pair's_order": {"agree": 1, "disagree": 0}, "mean_difference": 0.59, "mean_absolute_difference_as_percent_of_the_mean_size": 18.6, "mean_absolute_difference_in_changes_between_members_as_percent_of_their_mean_size": 3.2}, "TASK against HSE06": {"on_each_member's_sign": {"agree": 2, "disagree": 0}, "on_each_pair's_order": {"agree": 1, "disagree": 0}, "mean_difference": -0.085, "mean_absolute_difference_as_percent_of_the_mean_size": 4.6, "mean_absolute_difference_in_changes_between_members_as_percent_of_their_mean_size": 46.8}, "r²SCAN against HSE06": {"on_each_member's_sign": {"agree": 2, "disagree": 0}, "on_each_pair's_order": {"agree": 1, "disagree": 0}, "mean_difference": -0.67, "mean_absolute_difference_as_percent_of_the_mean_size": 21.1, "mean_absolute_difference_in_changes_between_members_as_percent_of_their_mean_size": 3.2}}}]}